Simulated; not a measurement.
{"formula": "AlPSe", "space_group": "P2_1/m", "property": "band gap under pressure", "method": {"name": "r²SCAN+rVV10, from cells of slightly less and more volume with the shape and atoms relaxed, at 0 K", "program": "dft", "known_error": "In our tests of r²SCAN on nine mostly stiff crystals without moments, the gap's dE/d ln V was on average 1.0 eV from the measured one and its dE/dP 7 meV per GPa, though a soft crystal's error per GPa can be many times that."}, "notes": ["Its molecules, chains or layers are only weakly bound to one another, so the modulus, and any slope per GPa, is rough."], "caution": "Some of these results are doubtful; see the notes after them.", "structure": {"cell": {"a": 6.289, "b": 3.584, "c": 6.947, "beta": 106.85}, "sites": [["Al", "2e", 0.1043, 0.25, 0.3665], ["P", "2e", 0.125, 0.25, 0.0374], ["Se", "2e", 0.7285, 0.25, 0.409]], "relaxed_in": "r²SCAN+rVV10", "starting_structure": "a calculated one from the Alexandria database"}, "values": {"gap_slope_with_pressure_meV_per_GPa": -7.8, "gap_slope_with_log_volume_eV": 0.13, "least_direct_gap_slope_with_log_volume_eV": 0.07, "hydrostatic_bulk_modulus_GPa": 16.8}, "ground_state": {"method": "r²SCAN+rVV10", "program": "dft", "energy_above_hull_meV_per_atom": 139, "band_gap_eV": 1.01, "magnetic_order": "none"}, "notes_on_the_results": {"notes": ["With 2% less and more volume (steps of 0.02 in ln V), and the shape and atoms relaxed, the pressure changes by +0.37 and −0.30 GPa, which is a bulk modulus of 16.8 GPa. Each 1% of volume changes a by 0.65%, b by 0.11% and c by 0.20%, and the angles too.", "The r²SCAN+rVV10 gap changes by −3 meV when squeezed and by +2 meV when stretched, so dE/d ln V is 0.13 eV and dE/dP is −7.8 meV per GPa.", "The least direct gap changes by −2 meV when squeezed and by +1 meV when stretched, so its dE/d ln V is 0.07 eV and its dE/dP is −4.0 meV per GPa.", "A slope of under 1 eV in the volume is within the method's error, so even its sign is unsure.", "The remaining notes are on the crystal's structure and ground state.", "At its size, the gap in r²SCAN+rVV10 is typically 20 to 40% too narrow, by our tests, and can be under half the real one."]}, "run_times": {"this_property": ["r²SCAN+rVV10 relaxation in a fixed cell, 9 runs (6 atoms, 270 k-points): from 5 s (1 step) to 21 s (5 steps) on 16 vCPUs (Intel Xeon), summing to 1.9 min.", "r²SCAN+rVV10 single point with band energies, 3 runs (6 atoms): from 16 s (72 k-points, bands at 81 k-points) to 16 s (60 k-points, bands at 80 k-points) on 4 vCPUs (Intel Xeon), summing to 48 s.", "Together these used 33 vCPU-minutes."]}}